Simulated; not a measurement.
{"series": "surface segregation, as the face changes (dopant: Al; crystal: Si; cover: H)", "what_changes": "the face", "about": "These values are gathered from the members' own records, and the series may have further members that aren't given here. A pair of members is compared in the methods that have both. The methods disagree on it if two put it in opposite orders, each by more than any stated margin, and it's otherwise too close to tell if one is within that margin. Signs are counted likewise. A percentage is null where the mean size is within the margin. Agreement between methods doesn't show that they're right.", "quantities": [{"quantity": "the segregation energy from a deep layer to the lowest site in the outermost layer of the atoms that it replaces, with any cover left in place, in eV", "methods_and_checks": ["Plane-wave PAW DFT on slabs in VASP 6.6.1, with no zero-point terms. The structures were relaxed with r²SCAN+rVV10, and any other method is a single point on those. This sort of step missed our check against measurements. Against 6 measured segregation enthalpies on Si(001) and Ge(001), r²SCAN+rVV10 was off by 0.29 eV on average (53% of their mean size), and too low in 4. On the same structures the error was 0.30 eV (53%) in HSE06-D3(BJ), 0.26 eV (47%) in rev-vdW-DF2, 0.28 eV (51%) in RPBE. Of 9 differences over 0.3 eV between those cases, r²SCAN+rVV10 had the right sign in 8, and was off by 0.39 eV (72%) on average. The references are all one laboratory's, from growth that may not have reached equilibrium, and no compound was checked. These checks, and any counts of repeated searches, are from calculations in our DFT code, another code. On our DFT code's structures for 81 cases, VASP's barriers and energies differed from that code's by a mean 0.016 eV in r²SCAN+rVV10 (1.4% of their mean size), by 0.009 eV or less in HSE06-D3(BJ) and RPBE (under 1%), and by 0.031 eV in rev-vdW-DF2 (3%). In the 38 quickest of 64 cases that were repeated whole, r²SCAN+rVV10's values differed by a median 0.013 eV (1%). But three of those searches ended with another path or site, and had values up to fourfold, or 1.5 eV, apart. RPBE has no dispersion term, so can put a state that dispersion binds, as it does a large adsorbed molecule, far too high. The methods' agreement is therefore also counted without it. "], "members": [{"member": "(001)-2×1", "note": "Its own record lists a doubt.", "r²SCAN+rVV10": -0.04, "HSE06-D3(BJ)": -0.06, "rev-vdW-DF2": -0.09, "RPBE": -0.1}, {"member": "(110)", "r²SCAN+rVV10": 0.24, "HSE06-D3(BJ)": 0.26, "rev-vdW-DF2": 0.19, "RPBE": 0.25}], "agreement": {"margin": 0.03, "all methods but RPBE": {"on_each_member's_sign": {"agree": 2, "disagree": 0}, "on_each_pair's_order": {"agree": 1, "disagree": 0}}, "all methods": {"on_each_member's_sign": {"agree": 2, "disagree": 0}, "on_each_pair's_order": {"agree": 1, "disagree": 0}}, "HSE06-D3(BJ) against r²SCAN+rVV10": {"on_each_member's_sign": {"agree": 2, "disagree": 0}, "on_each_pair's_order": {"agree": 1, "disagree": 0}, "mean_difference": 0.0, "mean_absolute_difference_as_percent_of_the_mean_size": 14.3, "mean_absolute_difference_in_changes_between_members_as_percent_of_their_mean_size": 14.3}, "rev-vdW-DF2 against r²SCAN+rVV10": {"on_each_member's_sign": {"agree": 2, "disagree": 0}, "on_each_pair's_order": {"agree": 1, "disagree": 0}, "mean_difference": -0.05, "mean_absolute_difference_as_percent_of_the_mean_size": 35.7, "mean_absolute_difference_in_changes_between_members_as_percent_of_their_mean_size": 0.0}, "RPBE against r²SCAN+rVV10": {"on_each_member's_sign": {"agree": 2, "disagree": 0}, "on_each_pair's_order": {"agree": 1, "disagree": 0}, "mean_difference": -0.025, "mean_absolute_difference_as_percent_of_the_mean_size": 25.0, "mean_absolute_difference_in_changes_between_members_as_percent_of_their_mean_size": 25.0}}}, {"quantity": "the segregation energy from a deep layer to the lowest site in the second outermost layer of the atoms that it replaces, with any cover left in place, in eV", "methods_and_checks": ["Plane-wave PAW DFT on slabs in VASP 6.6.1, with no zero-point terms. The structures were relaxed with r²SCAN+rVV10, and any other method is a single point on those. This sort of step missed our check against measurements. Against 6 measured segregation enthalpies on Si(001) and Ge(001), r²SCAN+rVV10 was off by 0.29 eV on average (53% of their mean size), and too low in 4. On the same structures the error was 0.30 eV (53%) in HSE06-D3(BJ), 0.26 eV (47%) in rev-vdW-DF2, 0.28 eV (51%) in RPBE. Of 9 differences over 0.3 eV between those cases, r²SCAN+rVV10 had the right sign in 8, and was off by 0.39 eV (72%) on average. The references are all one laboratory's, from growth that may not have reached equilibrium, and no compound was checked. These checks, and any counts of repeated searches, are from calculations in our DFT code, another code. On our DFT code's structures for 81 cases, VASP's barriers and energies differed from that code's by a mean 0.016 eV in r²SCAN+rVV10 (1.4% of their mean size), by 0.009 eV or less in HSE06-D3(BJ) and RPBE (under 1%), and by 0.031 eV in rev-vdW-DF2 (3%). In the 38 quickest of 64 cases that were repeated whole, r²SCAN+rVV10's values differed by a median 0.013 eV (1%). But three of those searches ended with another path or site, and had values up to fourfold, or 1.5 eV, apart. RPBE has no dispersion term, so can put a state that dispersion binds, as it does a large adsorbed molecule, far too high. The methods' agreement is therefore also counted without it. "], "members": [{"member": "(001)-2×1", "note": "Its own record lists a doubt.", "r²SCAN+rVV10": 0.02, "rev-vdW-DF2": 0.0, "RPBE": 0.0}, {"member": "(110)", "r²SCAN+rVV10": 0.04, "HSE06-D3(BJ)": 0.04, "rev-vdW-DF2": 0.04, "RPBE": 0.05}], "agreement": {"margin": 0.03, "all methods but RPBE": {"on_each_member's_sign": {"agree": 1, "disagree": 0, "too_close_to_tell": 1}, "on_each_pair's_order": {"agree": 0, "disagree": 0, "too_close_to_tell": 1}}, "all methods": {"on_each_member's_sign": {"agree": 1, "disagree": 0, "too_close_to_tell": 1}, "on_each_pair's_order": {"agree": 0, "disagree": 0, "too_close_to_tell": 1}}, "rev-vdW-DF2 against r²SCAN+rVV10": {"on_each_member's_sign": {"agree": 1, "disagree": 0, "too_close_to_tell": 1}, "on_each_pair's_order": {"agree": 0, "disagree": 0, "too_close_to_tell": 1}, "mean_difference": -0.01, "mean_absolute_difference_as_percent_of_the_mean_size": null, "mean_absolute_difference_in_changes_between_members_as_percent_of_their_mean_size": null}, "RPBE against r²SCAN+rVV10": {"on_each_member's_sign": {"agree": 1, "disagree": 0, "too_close_to_tell": 1}, "on_each_pair's_order": {"agree": 0, "disagree": 0, "too_close_to_tell": 1}, "mean_difference": -0.005, "mean_absolute_difference_as_percent_of_the_mean_size": null, "mean_absolute_difference_in_changes_between_members_as_percent_of_their_mean_size": null}}}, {"quantity": "the segregation energy from a deep layer to a bare top site, whose covering atom goes to the gas as half a molecule, in eV", "methods_and_checks": ["Plane-wave PAW DFT on slabs in VASP 6.6.1, with no zero-point terms. The structures were relaxed with r²SCAN+rVV10, and any other method is a single point on those. This sort of step missed our check against measurements. Against 6 measured segregation enthalpies on Si(001) and Ge(001), r²SCAN+rVV10 was off by 0.29 eV on average (53% of their mean size), and too low in 4. On the same structures the error was 0.30 eV (53%) in HSE06-D3(BJ), 0.26 eV (47%) in rev-vdW-DF2, 0.28 eV (51%) in RPBE. Of 9 differences over 0.3 eV between those cases, r²SCAN+rVV10 had the right sign in 8, and was off by 0.39 eV (72%) on average. The references are all one laboratory's, from growth that may not have reached equilibrium, and no compound was checked. These checks, and any counts of repeated searches, are from calculations in our DFT code, another code. On our DFT code's structures for 81 cases, VASP's barriers and energies differed from that code's by a mean 0.016 eV in r²SCAN+rVV10 (1.4% of their mean size), by 0.009 eV or less in HSE06-D3(BJ) and RPBE (under 1%), and by 0.031 eV in rev-vdW-DF2 (3%). In the 38 quickest of 64 cases that were repeated whole, r²SCAN+rVV10's values differed by a median 0.013 eV (1%). But three of those searches ended with another path or site, and had values up to fourfold, or 1.5 eV, apart. RPBE has no dispersion term, so can put a state that dispersion binds, as it does a large adsorbed molecule, far too high. The methods' agreement is therefore also counted without it. "], "members": [{"member": "(001)-2×1", "note": "Its own record lists a doubt.", "r²SCAN+rVV10": -0.23, "HSE06-D3(BJ)": -0.44, "rev-vdW-DF2": -0.22, "RPBE": -0.29}, {"member": "(110)", "r²SCAN+rVV10": -0.08, "HSE06-D3(BJ)": -0.34, "rev-vdW-DF2": -0.05, "RPBE": -0.08}], "agreement": {"margin": 0.03, "all methods but RPBE": {"on_each_member's_sign": {"agree": 2, "disagree": 0}, "on_each_pair's_order": {"agree": 1, "disagree": 0}}, "all methods": {"on_each_member's_sign": {"agree": 2, "disagree": 0}, "on_each_pair's_order": {"agree": 1, "disagree": 0}}, "HSE06-D3(BJ) against r²SCAN+rVV10": {"on_each_member's_sign": {"agree": 2, "disagree": 0}, "on_each_pair's_order": {"agree": 1, "disagree": 0}, "mean_difference": -0.235, "mean_absolute_difference_as_percent_of_the_mean_size": 151.6, "mean_absolute_difference_in_changes_between_members_as_percent_of_their_mean_size": 33.3}, "rev-vdW-DF2 against r²SCAN+rVV10": {"on_each_member's_sign": {"agree": 2, "disagree": 0}, "on_each_pair's_order": {"agree": 1, "disagree": 0}, "mean_difference": 0.02, "mean_absolute_difference_as_percent_of_the_mean_size": 12.9, "mean_absolute_difference_in_changes_between_members_as_percent_of_their_mean_size": 13.3}, "RPBE against r²SCAN+rVV10": {"on_each_member's_sign": {"agree": 2, "disagree": 0}, "on_each_pair's_order": {"agree": 1, "disagree": 0}, "mean_difference": -0.03, "mean_absolute_difference_as_percent_of_the_mean_size": 19.4, "mean_absolute_difference_in_changes_between_members_as_percent_of_their_mean_size": 40.0}}}]}